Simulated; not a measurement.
{"formula": "Y3FeGa3Ge2", "space_group": "P-62m", "property": "relaxed structure and formation energy", "method": {"name": "r²SCAN", "program": "dft", "known_error": "On magnetic metals in our tests, it missed measured formation enthalpies by 0.08 eV per atom and volumes by 2% on average. Its competing phases and elements may have used any of our builds. Put on one zero, their energies agreed within 0.13 meV per atom in nine of ten, but about one magnetic run in fifty ended in another state."}, "notes": ["A learned potential took the relaxation's first steps, and DFT finished it. No distortion of lower symmetry was looked for, except any that an order of spins or orbitals brings, so the crystal may be unstable against one.", "The hull is built from a list of measured and predicted phases of these elements, in the same method. Most of those were relaxed by a learned potential and then loosely by DFT, which in a few left the potential's cell as it was.", "In our tests the cohesive energies of 22 transition metals missed by 0.4 eV per atom on average, and a compound carries its elements' errors in proportion.", "Our list of phases has no other structure of this formula, so none was compared.", "r²SCAN puts the magnetic metals Cr, Fe and Co too low in energy beside many of their compounds, so one that has been made can seem unstable, most of all where that element is among its competing phases. In our tests, the formation energies of CoSb, Co₂P, Zr₂Co, HfCo₂, FeGe, FeSi and Cr₃Si lay about 0.1 to 0.2 eV per atom above measured ones, but those of Pt's alloys with Cr or Fe (CrPt₃, FePt, FePt₃ and Fe₃Pt) lay about as far below.", "r²SCAN can give a metal moments that are too large, or that the real one lacks, and can choose the wrong order."], "caution": "Some of these results are doubtful; see the notes after them.", "structure": {"cell": {"a": 6.99, "c": 4.133}, "sites": [["Y", "3f", 0.4054, 0, 0], ["Fe", "1a", 0, 0, 0], ["Ga", "3g", 0.7743, 0, 0.5], ["Ge", "2d", "1/3", "2/3", 0.5]], "relaxed_in": "r²SCAN", "before_relaxation": {"source": "a calculated one from the Alexandria database", "space_group": "P-62m", "cell": {"a": 6.972, "c": 4.162}, "sites": [["Y", "3f", 0.4022, 0, 0], ["Fe", "1a", 0, 0, 0], ["Ga", "3g", 0.775, 0, 0.5], ["Ge", "2d", "1/3", "2/3", 0.5]]}}, "values": {"formation_energy_eV_per_atom": -0.676, "energy_above_hull_meV_per_atom": 60, "cohesive_energy_eV_per_atom": 4.38, "band_gap_eV": 0.0, "states_at_fermi_level_per_eV_per_atom": 0.18, "unenhanced_sommerfeld_coefficient_mJ_per_K2_per_mol_of_atoms": 0.41, "density_g_per_cm3": 6.43, "volume_Å3_per_atom": 19.43, "magnetic_order": "antiferromagnetic", "kind_of_order_is_decided_in_this_method": true, "net_moment_μB_per_formula_unit": 0.0, "dimensions_of_bonding": 3, "is_polar": false, "nearest_neighbours_Å": {"Fe–Ga": 2.6, "Ga–Ge": 2.78, "Y–Fe": 2.83}, "neighbours": {"Y": "1 Fe at 2.83 Å, 4 Ge at 2.96 Å, 6 Ga (4 at 3.21 and 2 at 3.30 Å) and 4 Y at 3.68 Å", "Fe": "6 Ga at 2.60 Å and 3 Y at 2.83 Å", "Ga": "2 Fe at 2.60 Å, 2 Ga at 2.73 Å, 2 Ge at 2.78 Å and 6 Y (4 at 3.21 and 2 at 3.30 Å)", "Ge": "3 Ga at 2.78 Å and 6 Y at 2.96 Å"}, "lowest_mixture_of_other_formulas": [{"formula": "YGa2", "space_group": "P6/mmm", "share_of_atoms": 0.5, "formation_energy_eV_per_atom": -0.773, "structure_is_from": "the Materials Project"}, {"formula": "YFe2Ge2", "space_group": "I4/mmm", "share_of_atoms": 0.278, "formation_energy_eV_per_atom": -0.473, "structure_is_from": "the Materials Project"}, {"formula": "YGe", "space_group": "Cmcm", "share_of_atoms": 0.222, "formation_energy_eV_per_atom": -0.977, "structure_is_from": "the Materials Project"}], "energy_above_that_mixture_meV_per_atom": 60}, "notes_on_the_results": {"notes": ["The states at the Fermi level are averaged over about 0.1 eV. Its bands overlap so little that this average may be what gives it most of them, so they and the Sommerfeld coefficient are only rough.", "The formation energy is relative to hcp Y (ferromagnetic in r²SCAN, unlike the real metal; the moments lower that metal by about 40 meV per Y atom), ferromagnetic bcc Fe, α-Ga and diamond Ge.", "Against the structure on which the magnetic orders were first compared, the lowest one's relaxation shifts atoms by up to 0.04 Å.", "Any gap is under 0.05 eV, as the valence and conduction bands touch or nearly do."]}, "run_times": {"relaxation_and_ground_state": ["The learned potential PET-OMat, first guess at the structure, which DFT may not use (9 atoms): 20 s on 4 vCPUs (Intel Xeon).", "r²SCAN single point, 7 runs: from 8 s (9 atoms, 360 k-points, light settings) to 78 s (9 atoms, 588 k-points, spin-polarised) on 4 vCPUs (AMD EPYC), summing to 4.5 min.", "r²SCAN single point, 2 runs (18 atoms, spin-polarised, light settings): 46 s (162 k-points) and 54 s (180 k-points) on 16 vCPUs (AMD EPYC).", "r²SCAN relaxation, 5 runs (spin-polarised): from 14 s (9 atoms, 243 k-points, 2 steps) to 26 s (9 atoms, 324 k-points, 6 steps) on 16 vCPUs (AMD EPYC), summing to 1.8 min.", "r²SCAN single point, 3 runs (9 atoms, spin-polarised): from 61 s (324 k-points, light settings) to 3.2 min (588 k-points) on 4 vCPUs (AMD EPYC), summing to 5.3 min.", "r²SCAN single point (18 atoms, 180 k-points, spin-polarised, light settings): 20 s on 16 vCPUs (AMD EPYC).", "r²SCAN relaxation (9 atoms, 225 k-points, spin-polarised, 8 steps): 1.7 min on 16 vCPUs (AMD EPYC).", "r²SCAN single point with band energies, 4 runs (18 atoms, 135 k-points, spin-polarised): from 20 s (bands at 10 k-points) to 2.0 min (bands at 213 k-points) on 16 vCPUs (AMD EPYC), summing to 3.5 min.", "Together these used 3.1 vCPU-hours."]}}